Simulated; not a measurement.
{"formula": "Np3Te4", "space_group": "I-43d", "property": "electric field gradients and quadrupole couplings", "method": {"name": "r²SCAN+rVV10", "program": "dft", "known_error": "In our tests on 74 crystals, none a known magnet or with a U, 83 quadrupole couplings lay typically 10% from the measured ones, but small ones can be far off, and in four salts with nearly degenerate d orbitals Fe's Mössbauer splittings were mostly 1.6 to 3 times too large."}, "notes": ["The gradients are for atoms at rest. Vzz is the tensor's principal value of largest size.", "Spin–orbit coupling is left out, which can move the gradients at and beside Np and Te. In our tests it moved some heavy elements' by next to nothing, and Bi's in Bi₂Se₃ by over half.", "The remaining notes are on the crystal's structure and ground state.", "A partly filled 5f shell has several states in r²SCAN, and a calculation can end in one that is up to 0.1 eV per atom above the lowest, with another gap and another ranking of the magnetic orders. In our tests, r²SCAN's volumes for metals with moments on uranium, plutonium or americium ran from 6% too small to 15% too large.", "The ground state's moments on neptunium are the spins alone, without the orbital moments that spin–orbit coupling brings. The real moments on neptunium, and their order, may be quite different, and in many such metals they vanish.", "DFT can miss strong correlation in the 5f bands of neptunium, so the real states at the Fermi level may be quite different.", "r²SCAN+rVV10 can give a metal moments that are too large, or that the real one lacks, and can choose the wrong order."], "caution": "The crystal's structure or ground state is in some doubt; see the notes after the results.", "values": {"sites": {"Np": {"Vzz_1e21_V_per_m2": null}, "Te": {"Vzz_1e21_V_per_m2": 2.65, "asymmetry": 0.0, "Vzz_axis": "along ⟨111⟩"}}}, "structure": {"cell": {"a": 9.446}, "sites": [["Np", "12a", 0.375, 0, 0.25], ["Te", "16c", 0.0749, 0.0749, 0.0749]], "relaxed_in": "r²SCAN+rVV10", "starting_structure": "a measured one from the Crystallography Open Database"}, "ground_state": {"method": "r²SCAN+rVV10", "program": "dft", "energy_above_hull_meV_per_atom": 0, "magnetic_order": "ferromagnetic"}, "notes_on_the_results": {"notes": ["In 10²¹ V/m², Vzz comes out as +11.4 (asymmetry 0.23) at Np. That isn't given as a value, since the f shell may be partly filled, and this calculation can't be relied on for which of its orbitals are filled.", "Among the atoms of Te, Vzz lies along 7 different directions.", "By Löwdin's projections, Te's p orbital along the axis of Vzz holds 1.46 electrons, and the two across it 1.48 each on average. These counts move charge from anions to cations, so they compare only between sites with like neighbours, and to about 0.03 electron. In our tests an imbalance of under 0.2 electron followed the gradient poorly.", "The gradients are those of the magnetic state, whose order, uneven filling of the orbitals or slight distortion can give a site a gradient or an asymmetry that the structure's symmetry forbids. Where it makes a site's atoms differ, the largest is given. Vzz runs from +2.55 to +2.65 at Te.", "The remaining notes are on the crystal's structure and ground state.", "A distortion to a lower symmetry strains the crystal by up to 0.3% and shifts atoms by up to 0.03 Å, which is averaged out in the structure that is given."]}, "run_times": {"this_property": ["r²SCAN+rVV10 single point with electric field gradients, with its SCF unconverged (14 atoms, 8×8×8 k-mesh, spin-polarised): 13 min on 16 vCPUs (AMD EPYC).", "r²SCAN+rVV10 single point with electric field gradients (14 atoms, 8×8×8 k-mesh, spin-polarised): 18 min on 32 vCPUs (AMD EPYC).", "r²SCAN+rVV10 single point with electric field gradients (14 atoms, 6×6×6 k-mesh, spin-polarised): 16 min on 16 vCPUs (AMD EPYC).", "r²SCAN+rVV10 single point (14 atoms, 6×6×6 k-mesh, spin-polarised): 15 min on 16 vCPUs (AMD EPYC).", "Together these used 21 vCPU-hours."]}}